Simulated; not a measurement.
{"formula": "Y8Sn3AsTe4", "space_group": "R-3m", "property": "relaxed structure and formation energy", "method": {"name": "r²SCAN+rVV10", "program": "dft"}, "notes": ["A learned potential took the relaxation's first steps, and DFT finished it. No distortion of lower symmetry was looked for, except any that an order of spins or orbitals brings, so the crystal may be unstable against one.", "The values with spin–orbit coupling rest on a further run, with no atom moved. All the others leave it out.", "The hull is built from a list of measured and predicted phases of these elements, in the same method. Most of those were relaxed by a learned potential and then loosely by DFT, which in a few left the potential's cell as it was.", "In our tests the cohesive energies of 22 transition metals missed by 0.4 eV per atom on average, and a compound carries its elements' errors in proportion.", "The states at the Fermi level are averaged over about 0.1 eV.", "A label such as Y1 counts that element's sites, in the structure's order.", "Our list of phases has no other structure of this formula, so none was compared."], "structure": {"cell": {"a": 8.675, "c": 21.402}, "sites": [["Y", "6c", 0, 0, 0.2456], ["Y", "18h", 0.1637, 0.8363, 0.5764], ["Sn", "9d", 0.5, 0, 0.5], ["As", "3b", 0, 0, 0.5], ["Te", "3a", 0, 0, 0], ["Te", "9e", 0.5, 0, 0]], "relaxed_in": "r²SCAN+rVV10", "before_relaxation": {"source": "a calculated one from the Alexandria database", "space_group": "R-3m", "cell": {"a": 8.715, "c": 21.488}, "sites": [["Y", "6c", 0, 0, 0.2461], ["Y", "18h", 0.1634, 0.8366, 0.5766], ["Sn", "9d", 0.5, 0, 0.5], ["As", "3b", 0, 0, 0.5], ["Te", "3a", 0, 0, 0], ["Te", "9e", 0.5, 0, 0]]}}, "values": {"formation_energy_eV_per_atom": -1.411, "energy_above_hull_meV_per_atom": 11, "cohesive_energy_eV_per_atom": 5.05, "band_gap_eV": 0.0, "states_at_fermi_level_per_eV_per_atom": 0.2, "unenhanced_sommerfeld_coefficient_mJ_per_K2_per_mol_of_atoms": 0.47, "density_g_per_cm3": 5.9, "volume_Å3_per_atom": 29.06, "magnetic_order": "none", "formation_energy_with_spin_orbit_eV_per_atom": -1.409, "band_gap_with_spin_orbit_eV": 0.0, "states_at_fermi_level_with_spin_orbit_per_eV_per_atom": 0.21, "dimensions_of_bonding": 3, "is_polar": false, "nearest_neighbours_Å": {"Y–As": 2.95, "Y–Sn": 3.01, "Y–Te": 3.13}, "neighbours": {"Y1": "3 Sn at 3.02 Å and 3 Te at 3.13 Å", "Y2": "1 As at 2.95 Å, 2 Sn at 3.01 Å and 3 Te (2 at 3.15 and 1 at 3.20 Å) [YAsTe₃, with angles of 86, 87, 91 and 176°]", "Sn": "6 Y (4 at 3.01 and 2 at 3.02 Å) [octahedron, angles 86 to 94°]", "As": "6 Y at 2.95 Å [AsY₆ octahedron]", "Te1": "6 Y at 3.20 Å [TeY₆ octahedron]", "Te2": "6 Y (2 at 3.13 and 4 at 3.15 Å) [TeY₆ octahedron, angles 85 to 95°]"}, "lowest_mixture_of_other_formulas": [{"formula": "Y2SnTe", "space_group": "I4_1/amd", "share_of_atoms": 0.75, "formation_energy_eV_per_atom": -1.3, "structure_is_from": "Alexandria"}, {"formula": "Y2AsTe", "space_group": "P6_3/mmc", "share_of_atoms": 0.25, "formation_energy_eV_per_atom": -1.787, "structure_is_by_analogy": true}], "energy_above_that_mixture_meV_per_atom": 11}, "notes_on_the_results": {"notes": ["Through its 3 Te, Y1 shares edges with 3 Y, and corners with 9 Y (Y–Te–Y 87 to 180°). Through its 1 As and 3 Te, Y2 shares edges with 5 Y, and corners with 10 Y (Y–As/Te–Y 87 to 180°). That count leaves out Sn.", "The formation energy is relative to hcp Y (ferromagnetic in r²SCAN+rVV10, unlike the real metal; the moments lower that metal by about 40 meV per Y atom), grey Sn, grey As and trigonal Te.", "No lower state came from starting with parallel spins."], "on_the_method": {"known_error": "On compounds with a large volume per atom in our tests, it missed measured formation enthalpies by 0.06 eV per atom and volumes by 1.7% on average. Its competing phases and elements may have used any of our builds. Put on one zero, their energies agreed within 0.13 meV per atom in nine of ten, but about one magnetic run in fifty ended in another state."}}, "run_times": {"relaxation_and_ground_state": ["The learned potential PET-MAD, first guess at the structure, which DFT may not use (16 atoms): 18 s on 4 vCPUs (AMD EPYC).", "r²SCAN+rVV10 single point, 2 runs (16 atoms): 18 s (4×4×4 k-mesh, light settings) and 37 s (3×3×3 k-mesh, spin-polarised) on 4 vCPUs (Intel Xeon).", "r²SCAN+rVV10 single point, 3 runs (16 atoms): from 5 s (4×4×4 k-mesh, spin-polarised, light settings) to 19 s (8×8×8 k-mesh) on 16 vCPUs (AMD EPYC), summing to 31 s.", "r²SCAN+rVV10 relaxation (16 atoms, 108 k-points, 4 steps): 11 s on 16 vCPUs (AMD EPYC).", "r²SCAN+rVV10 single point with band energies (16 atoms, 5×5×5 k-mesh, bands at 65 k-points): 14 s on 16 vCPUs (AMD EPYC).", "r²SCAN+rVV10 single point with density of states (16 atoms, 50 k-points, 400-point k-mesh for the density of states): 10 s on 16 vCPUs (AMD EPYC).", "r²SCAN+rVV10+SOC single point with density of states (16 atoms, 50 k-points, 400-point k-mesh for the density of states): 33 s on 16 vCPUs (AMD EPYC).", "Together these used 31 vCPU-minutes."]}}